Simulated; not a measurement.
{"formula": "BaCu2SnS4", "space_group": "C2", "property": "effective masses", "method": {"name": "r²SCAN without spin–orbit coupling or phonons, as the bare bands' conductivity masses, averaged over each edge's carriers at 300 K", "program": "The DFT code and BoltzTraP2 26.3.1"}, "notes": ["A carrier's mass is the harmonic mean over directions.", "The distance to the next band is the least at one k-point, among the states within 0.1 eV of the edge.", "Coordinates of k are in the reciprocal axes of the conventional cell.", "The remaining notes are on the crystal's structure and ground state.", "r²SCAN puts Cu's and Ag's filled d levels too high, so such a compound's gap is typically 0.6 to 1.1 eV too narrow, and can close."], "caution": "Some of these results are doubtful; see the notes after them.", "structure": {"cell": {"a": 10.816, "b": 6.32, "c": 7.514, "beta": 131.18}, "sites": [["Ba", "2a", 0, 0, 0], ["Cu", "4c", 0.2003, 0.9423, 0.6227], ["Sn", "2b", 0, 0.505, 0.5], ["S", "4c", 0.1715, 0.7397, 0.8357], ["S", "4c", 0.1765, 0.2696, 0.4968]], "relaxed_in": "r²SCAN", "starting_structure": "a calculated one from the Alexandria database"}, "values": {"electron_mass_mₑ": 0.35, "electron_masses_by_direction_mₑ": {"along b": 0.27, "at 4° from [10−1]": 0.33, "at 23° from [101]": 0.59}, "electron_density_of_states_mass_mₑ": 0.35, "effective_density_of_conduction_states_at_300_K_per_cm3": 5.3e+18, "conduction_bottom_at": "Γ", "distance_to_the_next_conduction_band_eV": 0.97, "hole_mass_mₑ": 1.9, "hole_masses_by_direction_mₑ": {"at 7° from [10−1]": 1.4, "along b": 1.4, "at 19° from [101]": 7.1}, "hole_density_of_states_mass_mₑ": 2.8, "effective_density_of_valence_states_at_300_K_per_cm3": 1.1e+20, "valence_top_at": "zone-boundary point k = (1, 0, 0)", "distance_to_the_next_valence_band_eV": 0.03}, "ground_state": {"method": "r²SCAN", "program": "dft", "energy_above_hull_meV_per_atom": 29, "magnetic_order": "none"}, "notes_on_the_results": {"notes": ["The gap of these bands, 1.21 eV, is well under HSE06's with spin–orbit coupling, 2.12, so a light band's mass is probably too light.", "The remaining notes are on the crystal's structure and ground state.", "The crystal lies 29 meV per atom above another structure of this formula, one from the Materials Project in space group P3_121."], "on_the_method": {"known_error": "These bands' gap is far from HSE06's, which our tests don't cover, and a light band's mass can then be off by a factor of two or more."}}, "run_times": {"this_property": ["r²SCAN single point with band energies (8 atoms, 45 k-points, bands at 88 k-points): 23 s on 4 vCPUs (AMD EPYC).", "r²SCAN single point with band energies, 4 runs (8 atoms, 45 k-points): from 13 s to 19 s (both of those: bands at 320 k-points) on 16 vCPUs (AMD EPYC), summing to 65 s.", "BoltzTraP2, band interpolation and Boltzmann transport (8 atoms, 3 bands, 601 irreducible k-points): 7 s on 4 vCPUs (AMD EPYC).", "Together these used 19 vCPU-minutes."]}}